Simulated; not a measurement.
{"formula": "CaMg6ZnO8", "space_group": "P4/mmm", "property": "band gap under pressure", "method": {"name": "r²SCAN, from cells of slightly less and more volume with the shape and atoms relaxed, at 0 K", "program": "dft", "known_error": "In our tests of r²SCAN on nine mostly stiff crystals without moments, the gap's dE/d ln V was on average 1.0 eV from the measured one and its dE/dP 7 meV per GPa, though a soft crystal's error per GPa can be many times that."}, "notes": ["The remaining notes are on the crystal's structure and ground state.", "The gap in r²SCAN is typically 20 to 30% too narrow, by our tests."], "caution": "The crystal's structure or ground state is in some doubt; see the notes after the results.", "values": {"gap_slope_with_pressure_meV_per_GPa": 38.1, "gap_slope_with_log_volume_eV": -6.05, "least_direct_gap_slope_with_log_volume_eV": null, "hydrostatic_bulk_modulus_GPa": 159}, "structure": {"cell": {"a": 4.323, "c": 8.563}, "sites": [["Ca", "1a", 0, 0, 0], ["Mg", "1b", 0, 0, 0.5], ["Mg", "1d", 0.5, 0.5, 0.5], ["Mg", "4i", 0, 0.5, 0.2562], ["Zn", "1c", 0.5, 0.5, 0], ["O", "2e", 0, 0.5, 0.5], ["O", "2f", 0, 0.5, 0], ["O", "2g", 0, 0, 0.2647], ["O", "2h", 0.5, 0.5, 0.2532]], "relaxed_in": "r²SCAN", "starting_structure": "a calculated one from the Alexandria database"}, "ground_state": {"method": "r²SCAN", "program": "dft", "energy_above_hull_meV_per_atom": 84, "band_gap_eV": 3.49, "magnetic_order": "none"}, "notes_on_the_results": {"notes": ["With 2% less and more volume (steps of 0.02 in ln V), and the shape and atoms relaxed, the pressure changes by +3.31 and −3.04 GPa, which is a bulk modulus of 159 GPa. Each 1% of volume changes a by 0.34% and c by 0.32%.", "The r²SCAN gap changes by +122 meV when squeezed and by −120 meV when stretched, so dE/d ln V is −6.05 eV and dE/dP is 38.1 meV per GPa.", "The least direct gap is given no slope, since the cell folds the bands of a smaller one.", "The remaining notes are on the crystal's structure and ground state.", "Learned potentials relaxed some other structures of this formula and put them higher, and DFT didn't calculate them, so one may still be lower."]}, "run_times": {"this_property": ["r²SCAN relaxation in a fixed cell, 5 runs (16 atoms, 216 k-points): from 4 s (1 step) to 12 s (4 steps) on 16 vCPUs (AMD EPYC), summing to 35 s.", "r²SCAN single point with band energies, 3 runs (16 atoms, 64 k-points): from 8 s to 8 s (both of those: bands at 25 k-points) on 4 vCPUs (Intel Xeon), summing to 24 s.", "Together these used 11 vCPU-minutes."]}}